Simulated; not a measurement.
{"step": "cyclo[C(CH(CH3)2)CHCHC(CH2)CHCH]* + O* → cyclo[C(C(CH3)2)CHCHC(CH2)CHCH]* + OH*", "face": "Ru(0001)", "about": "Part of a network of reactions for the thermal atomic layer deposition of Ru on itself. The slab was cut from the crystal at rev-vdW-DF2's lattice (a = 2.711, c = 4.276 Å), and is 6.4 Å thick, with its lowest 50% of atoms held. In rev-vdW-DF2's tests of this slab with Cl, CO and an adatom, a finer k-mesh than the energies' moved an energy of adsorption by up to 0.01 eV (0.5%), a wider cell (where the site was the same) by 0.01 eV (0.6%), and more held layers by 0.07 eV (3.3%), where the percentages are of those energies' mean size.", "method": "Plane-wave PAW DFT in our DFT code. rev-vdW-DF2 made the structures and vibrations, from starts that learned potentials proposed, and r²SCAN+rVV10, optB88-vdW and RPBE are single points on those structures. optB88-vdW is close kin to rev-vdW-DF2, so their agreement shows little, and RPBE has no dispersion, so it binds large fragments too weakly. A star marks what is adsorbed. Each fragment is alone in its cell on a clean face, where a film that grows is crowded and rough. Energies are electronic, with no zero-point energy unless they say so. The slab is Ru100, with its lowest 50 atoms held, in a cell of 1.59 nm² by 25 Å, with a dipole correction. Its k-mesh is 2×2 shifted for structures and 3×3 shifted for energies, which are extrapolated from a Gaussian smearing of 0.2 eV. Each energy had a search for lower electronic states. rev-vdW-DF2's also tested for a magnet, and the other methods have spin only where it found one. Wavenumbers are with the slab held still, so by the reduced mass the stretch of a bond to one of its atoms is too low, by up to about half where that atom is much the lighter. Reactants and products are each at their lowest found, and apart, from runs that aren't among those timed here. Atoms count as bonded within 1.22 times the sum of their covalent radii plus 0.1 Å, and hollows of different stacking aren't told apart.", "search": "The learned potential PET-MAD began 18 scans and 40 guesses with the bonds half made, and refined the lowest, which it also tried at 24 other places. Another learned potential climbed from 32 copies of the lowest tops. DFT tried 3 of the lowest paths, and a lower one may exist. Moves between sites and conformers are taken to be faster than the step. One calculator jumped between all these structures, which is the likely cause of any warning on its trajectory's energy.", "known_errors": ["Against 15 barriers of small molecules on Ru, Rh, Ir and NiAl, derived from measurements (three are those of functionals that match molecular beams, one of them RPBE), the mean absolute error was 0.41 eV (46% of the mean size) in rev-vdW-DF2, 0.50 (55%) in r²SCAN+rVV10, 0.35 (39%) in optB88-vdW and 0.16 (18%) in RPBE. On average rev-vdW-DF2 put the 7 from the gas 0.56 eV (77%) too low, the 5 splittings on the surface 0.29 eV (31%) too low and the 3 recombinations 0.28 eV (22%) too high. In rev-vdW-DF2, 29 differences between them of over 0.2 eV (0.87 on average) were 58% off, and 86% had the right sign. So rev-vdW-DF2 missed our pass mark (0.2 eV and 25%, with differences under 50% off and 85% right in sign). RPBE met it. Trends between faces are barely tested. No measured case had a halogen, a precursor or a large ligand, or was on Mo or a silicide.", "A random 162 steps were searched again on PET-MAD alone, about three times as hard and from another seed. In rev-vdW-DF2 its top was over 0.1 eV lower (about 14% of a typical barrier) in 24, and that much higher in 11. Only 10 of the lower ones were converged saddles that lead to the products, and those were at most 0.5 eV lower.", "As a test of the program alone, VASP made r²SCAN+rVV10 single points on the same structures for 1099 steps of smaller fragments without spin. Its barriers differed from our DFT code's by a mean 0.004 eV (0.6% of their mean size), and by at most 0.03."], "outcome": "The top is a saddle that was converged on DFT's forces, with a negative curvature along its mode. DFT relaxations from its two sides gave the structures before and after it. Those could stop at 0.05 eV/Å, so either may be a shelf and no true minimum.", "top_above_the_reactants_eV": {"rev-vdW-DF2": 1.64, "r²SCAN+rVV10": 1.78, "optB88-vdW": 1.66, "RPBE": 1.63, "range": "0.15 eV, 9% of their mean size (0.14 eV without RPBE)"}, "reaction_energy_eV": {"rev-vdW-DF2": 0.49, "r²SCAN+rVV10": 0.44, "optB88-vdW": 0.6, "RPBE": 0.85, "range": "0.41 eV, 69% of their mean size (0.16 eV without RPBE)", "signs": "agree"}, "rates": {"about": "By transition-state theory, at kT/h over the highest in free energy of the top and the two sides, with no tunnelling, diffusion or count of equivalent paths. Where two fragments meet, a constant is per site, and is to be multiplied by both coverages. The adsorbate's atoms vibrate harmonically on a rigid slab, with imaginary modes and those under 50 cm⁻¹ raised to that, which understates the entropy of what is loosely bound.", "°C": [200, 300, 400], "forward": {"rev-vdW-DF2_zero_point_change_to_the_top_eV": -0.13, "rev-vdW-DF2_prefactor_over_the_top_at_300_°C_per_s": "8.5e+12", "log10_rate_constant_per_s": {"rev-vdW-DF2": [-3.2, -0.3, 1.7], "r²SCAN+rVV10": [-4.7, -1.6, 0.6], "optB88-vdW": [-3.4, -0.5, 1.6], "RPBE": [-3.1, -0.2, 1.8], "range": [1.6, 1.4, 1.2], "range_without_RPBE": [1.5, 1.3, 1.1]}}, "backward": {"rev-vdW-DF2_zero_point_change_to_the_top_eV": -0.06, "rev-vdW-DF2_prefactor_over_the_top_at_300_°C_per_s": "1.1e+13", "log10_rate_constant_per_s": {"rev-vdW-DF2": [1.3, 3.4, 4.8], "r²SCAN+rVV10": [-0.7, 1.7, 3.4], "optB88-vdW": [2.4, 4.2, 5.5], "RPBE": [5.4, 6.7, 7.7], "range": [6.1, 5.0, 4.3], "range_without_RPBE": [3.1, 2.5, 2.1]}}}, "in_rev-vdW-DF2": {"apart": {"cyclo[C(CH(CH3)2)CHCHC(CH2)CHCH]*": "C to 1 Ru (×5)", "O*": "O to 3 Ru", "cyclo[C(C(CH3)2)CHCHC(CH2)CHCH]*": "C to 1 Ru (×7)", "OH*": "O to 3 Ru"}, "along_the_path": {"before": {"eV_against_the_top_on_the_structures_mesh": -1.3, "parting_C10–H11_Å": 1.1, "forming_H11–O24_Å": 1.99, "bonded": "C to 1 Ru (×6); O to 3 Ru"}, "top": {"eV_against_the_top_on_the_structures_mesh": 0.0, "parting_C10–H11_Å": 1.55, "forming_H11–O24_Å": 1.08, "bonded": "C to 1 Ru (×6); O to 3 Ru"}, "after": {"eV_against_the_top_on_the_structures_mesh": -0.79, "parting_C10–H11_Å": 3.54, "forming_H11–O24_Å": 0.98, "bonded": "C to 1 Ru (×7); O to 3 Ru"}}, "at_the_top": {"bonds_to_the_slab_Å": {"C1–Ru(s)": [2.2], "C5–Ru(s)": [2.14], "C7–Ru(s)": [2.46], "C9–Ru(s)": [2.3], "C20–Ru(s)": [2.47], "C22–Ru(s)": [2.14], "O24–Ru(s)": [2.09, 2.1, 2.29]}, "own_bonds_Å": {"C1–C4": 1.44, "C4–C5": 1.45, "C5–C7": 1.45, "C7–C9": 1.47, "C9–C10": 1.44, "C10–C12": 1.51, "C10–C16": 1.51, "C9–C20": 1.47, "C4–C22": 1.45, "C20–C22": 1.45}, "bader_charge_e": -1.05, "bader_charges_e": {"C1": -0.15, "C4": -0.05, "C5": -0.12, "C7": -0.14, "C9": -0.08, "C10": -0.09, "C12": 0.02, "C16": 0.02, "C20": -0.14, "C22": -0.12, "O24": -0.99}, "work_function_eV": {"clean": 5.29, "with_it": 4.35}, "d_band_centre_of_the_bonded_atoms_when_clean_eV": -1.46, "largest_move_of_a_slab_atom_Å": 0.06, "wavenumbers_cm-1": "587i 56 82 105 124 128 177 182 228 238 271 293 298 325 340 365 435 436 451 462 503 551 558 622 654 681 745 763 768 783 837 874 875 898 930 950 964 975 1000 1002 1047 1047 1115 1166 1197 1241 1254 1283 1294 1346 1363 1371 1371 1401 1419 1433 1435 1437 1450 1639 2883 2887 2934 2937 2993 3006 3007 3010 3015 3038 3041 3068", "structure_Å": "C1 0.00 0.00 2.24; H2 0.86 -0.56 2.63; H3 -0.06 1.02 2.63; C4 -1.25 -0.72 2.16; C5 -2.51 -0.01 2.16; H6 -2.53 1.00 2.56; C7 -3.76 -0.75 2.10; H8 -4.65 -0.18 2.39; C9 -3.80 -2.19 2.34; C10 -4.83 -2.78 3.15; H11 -5.91 -3.41 2.24; C12 -4.54 -4.11 3.83; H13 -4.23 -4.89 3.11; H14 -3.73 -4.01 4.58; H15 -5.44 -4.48 4.34; C16 -5.83 -1.87 3.83; H17 -5.34 -1.22 4.58; H18 -6.35 -1.21 3.11; H19 -6.60 -2.46 4.34; C20 -2.53 -2.88 2.10; H21 -2.48 -3.94 2.40; C22 -1.27 -2.17 2.16; H23 -0.40 -2.70 2.56; O24 -6.59 -3.80 1.49; Ru(s) 0.07 0.04 0.05; Ru(s) -2.70 0.07 0.03; Ru(s) -4.04 -2.33 0.06; Ru(s) -1.29 -2.37 0.03; Ru(s) -8.11 -4.68 0.03; Ru(s) -5.39 -4.69 0.01; Ru(s) -6.76 -2.32 0.01"}}, "notes": ["Whatever has over nine atoms other than H is in a wider cell than the rest. Each energy is taken against its own cell's clean slab."], "run_times": ["a search for a fragment's poses with the learned potential PET-MAD (123 atoms): 815 s on 16 vCPUs (AMD EPYC).", "a search for a step's saddles with the learned potential PET-MAD (124 atoms): 2,916 s on 16 vCPUs (AMD EPYC).", "rev-vdW-DF2 search for a saddle and its ends in our DFT code, with the learned potential PET-MAD choosing the steps, 2 runs (124 atoms): 1,656 to 2,526 s each on 16 vCPUs (AMD EPYC).", "rev-vdW-DF2 relaxation of a slab in our DFT code (100 atoms): 82 s on 16 vCPUs (AMD EPYC).", "rev-vdW-DF2 single point on a slab in our DFT code, with a search for lower electronic states, 3 runs (100 to 124 atoms): 47 to 1,303 s each on 16 vCPUs (AMD EPYC).", "r²SCAN+rVV10 single point on a slab in our DFT code, with a search for lower electronic states, 2 runs (100 to 124 atoms): 266 to 531 s each on 16 vCPUs (AMD EPYC).", "optB88-vdW single point on a slab in our DFT code, with a search for lower electronic states, 2 runs (100 to 124 atoms): 78 to 167 s each on 16 vCPUs (AMD EPYC).", "RPBE single point on a slab in our DFT code, with a search for lower electronic states, 2 runs (100 to 124 atoms): 54 to 114 s each on 16 vCPUs (AMD EPYC).", "searches for saddles and their ends with a learned potential, and not DFT (124 atoms): 8 s on one shared H100.", "rev-vdW-DF2 force constants of an adsorbate by finite differences in our DFT code, 4 runs (124 atoms): 1,615 to 1,989 s each on 16 vCPUs (AMD EPYC)."]}